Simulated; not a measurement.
{"material": "amorphous Ge₁₇Sn₁₄Se₆₉", "nominal_atomic_percent": {"Ge": 17.0, "Se": 69.0, "Sn": 14.0}, "how_its_cells_were_made": "A learned potential (a NEP) cooled 6 melts of about 100 atoms (starting temperature 1200 K) at 0.7 K/ps, under 0.3 GPa, and another, PET-MAD, annealed them. VASP, in r²SCAN+rVV10 without spin, then relaxed each glass's atoms and volume at 0 K. The melts were cooled under a load, which was chosen to bring six trial glasses near their measured densities. So fast a quench leaves more disorder than a real glass has, and the composition may really crystallise or unmix.", "cell": "Number 3 of 6. One cell's values scatter about the glass's.", "atoms_in_the_cell": {"Ge": 17, "Se": 69, "Sn": 14}, "structure": {"method": "A learned potential's quench, last relaxed in r²SCAN+rVV10 by our DFT code.", "cubic_cell_side_angstrom": 14.447, "positions_angstrom": {"Ge": [[10.03, 7.77, 9.73], [12.78, 2.3, 1.5], [8.65, 6.78, 12.95], [10.72, 14.29, 8.25], [7.66, 3.55, 11.81], [9.14, 8.59, 4.01], [10.47, 2.7, 10.71], [11.14, 5.5, 1.17], [2.17, 11.49, 4.69], [3.97, 5.2, 2.12], [7.22, 13.22, 10.09], [5.56, 4.72, 5.28], [0.35, 11.28, 11.61], [2.75, 8.95, 10.71], [1.84, 8.33, 2.53], [9.52, 9.66, 0.31], [6.53, 0.6, 2.7]], "Se": [[4.51, 2.47, 8.08], [10.74, 9.95, 10.03], [1.23, 0.91, 1.06], [0.96, 6.01, 11.61], [11.16, 3.6, 2.64], [2.37, 10.65, 2.39], [0.82, 5.44, 7.49], [1.57, 3.75, 11.53], [1.92, 11.77, 13.36], [10.54, 6.38, 11.6], [3.38, 7.86, 8.69], [8.01, 8.99, 1.99], [4.27, 5.79, 9.28], [12.28, 4.16, 10.17], [8.34, 0.86, 1.18], [5.81, 2.4, 12.75], [0.57, 7.57, 0.7], [11.74, 8.79, 0.22], [11.81, 7.58, 2.23], [10.95, 6.72, 7.82], [0.32, 0.5, 11.98], [8.72, 14.01, 11.74], [4.61, 6.88, 5.66], [11.59, 0.61, 10.33], [6.99, 1.22, 4.86], [5.14, 14.31, 9.88], [9.76, 6.39, 4.41], [7.41, 4.33, 6.65], [9.22, 11.95, 4.54], [13.76, 4.12, 6.25], [14.26, 1.15, 2.95], [14.19, 3.72, 0.24], [8.39, 13.72, 8.02], [9.69, 3.02, 12.92], [12.53, 5.1, 13.74], [2.12, 4.31, 3.31], [10.8, 10.16, 4.68], [0.84, 7.91, 4.62], [8.84, 5.66, 0.59], [8.1, 9.08, 12.94], [6.04, 12.65, 3.01], [10.98, 1.77, 6.85], [11.84, 0.59, 0.03], [2.67, 13.81, 4.38], [4.61, 1.49, 1.71], [6.78, 10.94, 10.12], [3.4, 11.23, 9.92], [0.81, 1.51, 8.84], [6.1, 4.57, 2.95], [9.52, 12.02, 0.15], [4.07, 7.61, 2.01], [7.31, 8.82, 5.54], [1.56, 0.43, 6.87], [7.71, 7.77, 9.06], [6.74, 5.74, 12.04], [10.62, 13.73, 4.01], [5.53, 12.65, 13.76], [12.21, 12.56, 7.79], [8.42, 3.07, 9.58], [2.54, 0.97, 12.45], [3.6, 4.55, 14.33], [3.82, 3.12, 5.89], [12.71, 11.92, 12.36], [0.42, 8.95, 11.13], [0.1, 11.17, 5.66], [3.91, 10.49, 5.94], [13.65, 11.98, 1.73], [1.25, 12.19, 9.58], [4.09, 8.52, 12.6]], "Sn": [[8.59, 6.64, 6.8], [2.3, 5.9, 5.31], [3.52, 13.53, 1.67], [7.03, 0.28, 13.5], [5.31, 9.84, 3.77], [13.65, 13.72, 5.78], [2.46, 6.77, 13.59], [5.33, 13.54, 5.55], [12.96, 2.63, 8.25], [11.35, 12.99, 1.64], [2.51, 3.83, 9.11], [3.8, 13.17, 11.89], [14.22, 13.48, 14.07], [8.72, 10.45, 8.25]]}}, "density": {"method": "The volume that VASP's r²SCAN+rVV10 gave after the learned potential's quench.", "known_error": "It was about 4% under the measured density in 32 chalcogenide glasses and films.", "g_per_cm3": 4.6}, "thermal_conductivity": {"method": "Calculated by the harmonic theory of Allen and Feldman, in r²SCAN+rVV10 without spin, by our plane-wave PAW DFT code. That relaxed the cell's atoms again at its volume, to 0.003 eV/Å, and found its force constants by perturbation theory, at 300 eV and Γ. They were interpolated to 4×4×4 wavevectors, with the long-ranged forces of the Born charges. A mode's diffusivity sums its couplings to the others by the heat flux, and we gave that sum's delta function a Gaussian's standard deviation of 0.38 meV, which is four spacings of the lower half of the modes. The modes have Bose–Einstein statistics, and the structure is frozen at every temperature. Anharmonicity, the long free paths of sound waves, any electrons' heat and a film's interfaces are left out.", "known_error": "It usually reads low, and it failed its check on changes. For about 35 chalcogenide glasses and films at room temperature, it gave a median of about 0.75 of the measured value, and 0.6 to 1.15 for eight in ten. Most bulk selenides read about 0.7, as did Ge₂Sb₂Te₅, the best-measured film, while one laboratory's films and two Te-rich glasses mostly read high. It followed the changes among bulk Ge–Ga–Se glasses, but among like tellurides it did worse than assuming none. Other temperatures are unchecked, and many such glasses soften or crystallise below 600 K.", "at_300_k_w_per_m_k": 0.143, "along_x_y_and_z_at_300_k_w_per_m_k": [0.121, 0.164, 0.142], "by_temperature_w_per_m_k": {"100 K": 0.13, "150 K": 0.137, "200 K": 0.14, "250 K": 0.142, "300 K": 0.143, "400 K": 0.144, "500 K": 0.144, "600 K": 0.144}}, "dielectric_response": {"method": "Perturbation theory in r²SCAN+rVV10 by our DFT code, on one shifted k-point, with the ions' part from the harmonic modes at Γ. One soft mode can dominate that part in a cell.", "known_error": "These weren't checked against measurements, and defect levels in a quenched cell's gap can inflate them. In 99 chalcogenide cells the electronic constant was a median 6% above that of a method in VASP, and the static one 9%. In this cell, the program warned that the k-points may be too few for this response.", "electronic_dielectric_constant": 8.03, "static_dielectric_constant": 14.3, "mean_born_charges_e": {"Ge": 2.5, "Se": -1.23, "Sn": 3.02}}, "run_times": ["r²SCAN+rVV10 relaxation, perturbation theory with a field and Allen–Feldman sums in our DFT code (100 atoms): 1,075 s on 16 vCPUs (AMD EPYC)."]}